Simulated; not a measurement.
{"formula": "Mn2FeNbO6", "space_group": "R3", "property": "quasiparticle band gap", "method": {"name": "G₀W₀ from r²SCAN, without phonons or spin–orbit coupling, but for the values that name the coupling", "program": "VASP 6.6.1", "known_error": "In our tests on 16 magnetic insulators of 3d metals, G₀W₀ from r²SCAN missed the measured gap, mostly an optical one, by 0.35 eV on average and by 1.1 at worst, and was usually too narrow."}, "notes": ["Whether the gap is direct is judged in the zone of the magnetic cell, which is twice as large as the crystal's primitive cell and folds its bands.", "VASP gives the quasiparticle levels, in the ground state's magnetic order, and our own scripts extrapolate them in k-points and basis and interpolate them between k-points.", "The remaining notes are on the crystal's structure and ground state.", "A non-collinear magnetic order, of which none was calculated, may be lower.", "r²SCAN+U can choose the wrong magnetic order, or give one to a crystal that really has none."], "caution": "Some of these results are doubtful; see the notes after them.", "values": {"band_gap_eV": 2.2, "gap_type": "indirect, but nearly direct", "least_direct_gap_eV": 2.23, "numerical_error_eV": 0.17, "band_gap_with_spin_orbit_eV": 2.18, "band_gap_in_r²SCAN_eV": 1.19, "quasiparticle_weight_at_valence_top": 0.67, "quasiparticle_weight_at_conduction_bottom": 0.6}, "structure": {"cell": {"a": 5.263, "c": 13.979}, "sites": [["Mn", "3a", 0, 0, 0], ["Mn", "3a", 0, 0, 0.4939], ["Fe", "3a", 0, 0, 0.719], ["Nb", "3a", 0, 0, 0.2156], ["O", "9b", 0.0491, 0.3416, 0.2804], ["O", "9b", 0.0529, 0.7011, 0.7816]], "relaxed_in": "r²SCAN+U (U = 1.7 eV on Mn and 2.5 eV on Fe)", "starting_structure": "a calculated one from the Materials Project"}, "ground_state": {"method": "r²SCAN+U", "program": "our DFT code", "energy_above_hull_meV_per_atom": 36, "band_gap_eV": 1.85, "magnetic_order": "antiferromagnetic"}, "notes_on_the_results": {"notes": ["The d orbitals of Fe and Mn are filled as in the ground state, but neither r²SCAN nor G₀W₀ has a U.", "Other k-points, in another valley or along a flat band, lie so near an edge in energy that whether the gap is direct is too close to tell.", "By their charge within the atoms' spheres, the states at the top are 54% Mn d and 29% O p, and those at the bottom 76% Fe d. In these runs r²SCAN's own gap is 1.19 eV. The electrons' permittivity ε∞, in the RPA on r²SCAN's orbitals, is 6.8 on the finest mesh. The quasiparticles' weights Z are 0.67 at the top and 0.60 at the bottom.", "Convergence: meshes of 4 and 8 k-points, with the screening and the empty bands cut off at 100 eV, put the two edge states 2.57 eV apart. Extrapolating the mesh changes that by +0.01 eV, and extrapolating the basis by −0.38 eV. These steps are numerical, and only their sum is G₀W₀'s gap. The basis's effect was found on a coarse mesh, in the chemical cell with parallel spins, with cutoffs of up to 400 eV, and carried to these states by a fit on their orbitals. The gap's numerical error is about ±0.17 eV, mostly from the basis.", "With spin–orbit coupling and the spins along c, the gap is 2.18 eV. The shifts are those of like states in self-consistent r²SCAN+U, at the edges' k-points and others near them in energy. That run has a U of 4 eV, starts from the collinear filling of the d orbitals, and tries no other.", "With a weight Z as low as 0.60 the one-step correction is unreliable, which the numerical error doesn't cover."]}, "run_times": {"this_property": ["VASP, G₀W₀@r²SCAN quasiparticle energies with ground states in r²SCAN+U and r²SCAN, 4 runs (spin-polarised): from 1.8 min (10 atoms, 4 k-points, 304 bands, 100 eV screening cutoff) to 17 min (20 atoms, 2×2×2 k-mesh, 608 bands, 100 eV screening cutoff) on 16 vCPUs, summing to 35 min.", "VASP, G₀W₀@r²SCAN quasiparticle energies with ground states in r²SCAN+U and r²SCAN (10 atoms, 4 k-points, 2,080 bands, 400 eV screening cutoff, spin-polarised): 26 min on 32 vCPUs (Intel Xeon).", "VASP, r²SCAN+U band energies with and without spin–orbit coupling, including ground states in r²SCAN+U and r²SCAN (20 atoms, 4 k-points, spin-polarised): 24 min on 16 vCPUs (Intel Xeon).", "Together these used 30 vCPU-hours."]}}